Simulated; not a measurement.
{"property": "core-level binding energies and their shifts (XPS)", "surface": "bare anatase TiO₂(101)", "species": "MgCp2 (bis(cyclopentadienyl)magnesium), adsorbed whole. Its Mg is bonded to 2 O of the surface; 2 of its C are each bonded to 1 Ti of the surface. Within the adsorbate 6 Mg–C bonds opened.", "structure_from": "r²SCAN+rVV10 in our DFT code relaxed it, after a search with a learned potential. It's the lowest structure found in which the adsorbate stays whole, and its reactions, which may lead lower, weren't searched for. In that functional it lies at -1.45 eV from the clean slab and the free adsorbate.", "series": ["Core levels after adsorption of the compounds MCp2 on bare anatase TiO₂(101), changing the central atom M", "Core levels after adsorption of MgCp2 on bare oxides, changing the oxide"], "slab": "The slab was cut from the bulk crystal, with 4 corrugated layers, of which the lowest is held. Its back is bare and relaxed. Here its cell has 96 O, 48 Ti, Mg, 10 C and 10 H in all, on 1.16 nm², which makes 0.86 of the added species per nm².", "definition": "A binding energy is the energy that takes one electron out of that atom's core shell, with the other electrons relaxed and the nuclei held, as in the main line of an X-ray photoelectron spectrum (XPS). It counts from the clean face's vacuum level, with the substrate's own lines held where they are on the clean face, as spectra are aligned in practice. A measured spectrum counts from the sample's Fermi level, and so lies several eV lower, so it's the distances between the lines here, the substrate's included, that compare with one. A shift is this line less the other, so that a positive one is a higher binding energy. Its initial-state part is the change in the depth of the shell's Kohn–Sham level without a hole, and its final-state part is the rest, which is negative where the hole is better screened. Satellites, multiplets and vibrations are left out.", "method": "Plane-wave PAW DFT in VASP 6.6.1, in r²SCAN, HSE06 and PBEsol, all on that one structure, with a cutoff of 450 eV, real-space projectors, Gaussian smearing of 0.05 eV, the Γ point, and the Coulomb kernel cut off across the vacuum. The PAW files are O, Ti_sv, Mg_GW, C and H. Each energy is the difference of two self-consistent total energies, with and without the hole (ΔSCF). The hole is spherical and has no spin, and the rest of the core is frozen. The runs have no spin. The electron leaves the slab. Our own classical correction turns the thin slab, with a hole in every cell, into a thick solid with one hole. It treats the hole as a charge in a layered dielectric (after Komsa and Pasquarello, Phys. Rev. Lett. 110, 095505, 2013), whose permittivity is the slab's own answer to a field in r²SCAN. With a hole the bands' fillings are held, with few or no empty bands, so VASP's warnings of too few bands and of their order are expected. The energy is minimised until a step gains under 3 meV, or for at most 16 steps (twice, if those still gain over 30), in PBEsol from the ground state's orbitals, and then in each other functional from the last one's. That aims at the state which grows out of the ground state, though where the hole pulls an empty level down, electrons can drift into it. Charges are Bader's, from critic2, and count the hole's own. They're only a rough guide to a shift, since a hole makes its atom's basin swell, and the border between two atoms of one element moves easily. So a species' gain of Bader electrons overstates what the hole draws from the slab, most of all where its atom is bonded to the surface. A bond here is a distance within about 0.4 Å of the sum of two covalent radii.", "scale": "The calculation gives only differences, so each functional is made to match one measured line of each element, which no shift depends on: Mg 2p3/2 at 49.5 eV from the Fermi level in magnesium (as given by the X-Ray Data Booklet), with HSE06 made to match r²SCAN on MgCp2 gas instead; C 1s at 290.84 eV in CH4 gas (as given by Wang and Chong, 2025); Ti 2p3/2 at 453.8 eV from the Fermi level in titanium (as given by the X-Ray Data Booklet), with HSE06 made to match r²SCAN on TiCl4 gas instead; O 1s at 539.9 eV in H2O gas (as given by Ozaki et al., 2016). ", "known_errors": "Our lab check was on OH, water and small molecules on oxides, half of them on TiO₂. r²SCAN missed 14 measured shifts between two lines of one element in one sample by 0.30 eV on average, or 11% of their mean size (HSE06 by 0.31 eV and PBEsol by 0.29 eV), and by 1.1 at most, and had the right sign in 14 of the 14 of 0.2 eV or more. It missed 4 distances between lines of unlike elements by 0.34 eV on average, or 0.16% (HSE06 by 0.26 eV and PBEsol by 0.53 eV), and by 0.5 at most. That met our own marks. It had no case like this one, with such a species on this sort of substrate, so these values' errors may be larger. A transition metal's own line in a compound is less sure: r²SCAN missed 6 measured shifts of Ti, Cr, Fe and Co between gases by 0.45 eV on average, or 18% (HSE06 by 0.30 eV). The scale of Mg and Ti is set in a metallic crystal, and carries over to other materials less well. On such scales r²SCAN's binding energies of gases were off from measurements by -0.1 to +0.1 eV for Sn, -1.2 to -0.3 eV for Ti, -1.1 to -0.3 eV for Cr, +0.3 to +0.4 eV for Fe and +0.2 to +0.9 eV for Co (at most 0.3%), and no other element was tested. A distance between such a line and another element's has that error too, and shifts between like compounds should be surer. On the molecules by which we chose the PAW files, r²SCAN's shifts differed on average from those of all-electron PySCF, whose whole core relaxes, by 0.29 eV for Mg (12%; 4 molecules; 0.07 eV in the final-state part alone), 0.05 eV for C (1%; 10 molecules; 0.03 eV in the final-state part alone), 0.09 eV for Ti (3%; 3 molecules; 0.10 eV in the final-state part alone) and 0.03 eV for O (2%; 8 molecules; 0.05 eV in the final-state part alone). In tests on a few insulators and semiconductors, a line moved by 0.03 eV on average and 0.16 at most with the holes twice as far apart, at the same coverage (21 holes, in PBEsol); by 0.03 eV on average and 0.10 at most with a thicker slab (9 holes, in PBEsol); by 0.01 eV on average and 0.08 at most with a finer k-mesh (15 holes, in PBEsol); by 0.03 eV on average and 0.13 at most with a cutoff of 600 eV and exact projectors (9 holes, in r²SCAN). Between our thin slabs of one compound, the distance of the substrate's own lines from each other varies by up to about 0.4 eV (0.7 in SrTiO₃). No shift of a surface species from a free molecule was checked against measurements, and such a one also has the error of the face's vacuum level. The lines are for this coverage, and include the field of the species in the other cells. In three PBEsol tests outside metals, a quarter of the coverage moved a line by 0.14 to 0.37 eV, or 14 to 27% of the species' change to the vacuum level. A line also depends on its structure: bonds 0.02 Å shorter moved one molecule's Hf 4f by 0.22 eV.", "doubts_on_the_structure": ["It counts as whole, but has 6 Mg–C bonds stretched by over 18%, and so has gone part of the way to a reaction."], "substrate": {"about": "Its own lines are of a hole on one atom near the clean slab's middle, which is only 6 Å under its outermost atoms, moved by their initial-state shifts to the mean of that element's atoms there.", "binding_energy_eV": {"Ti 2p3/2": {"r²SCAN": 463.4, "HSE06": 463.7, "PBEsol": 462.98}, "O 1s": {"r²SCAN": 535.58, "HSE06": 535.64, "PBEsol": 535.67}}, "electronic_permittivity_in_the_slab's_middle_in_r²SCAN": 5.4, "change_of_the_vacuum_level_from_the_clean_face's_in_r²SCAN_eV": -0.07}, "lines": [{"line": "Mg 2p3/2", "atom": "Mg1", "which_is": "Mg in MgCp2, bonded to 2 C, and to 2 O of the surface", "atoms_like_it_with_itself": 1, "bond_lengths_ang": {"C": [2.26, 2.4], "surface O": [1.98, 2.0]}, "height_over_the_clean_face's_outermost_heavy_atom_ang": 1.1, "binding_energy_eV": {"r²SCAN": 55.72, "HSE06": 55.82, "PBEsol": 55.52}, "shifts": [{"from": "free MgCp2's Mg bonded to 10 C", "eV": {"r²SCAN": -0.94, "HSE06": -0.84, "PBEsol": -0.99}, "initial-state_part_in_r²SCAN_eV": 0.52, "final-state_part_in_r²SCAN_eV": -1.46}], "in_r²SCAN": {"bader_charge_without_and_with_the_hole_e": [1.66, 2.1], "species'_gain_of_bader_electrons_with_the_hole": 0.24, "correction_for_the_hole's_images_already_included_eV": 3.4}}, {"line": "C 1s", "atom": "C2", "which_is": "C in MgCp2, bonded to H and 2 C, and to Ti of the surface", "atoms_like_it_with_itself": 2, "bond_lengths_ang": {"H": [1.08], "C": [1.42, 1.44], "surface Ti": [2.49]}, "height_over_the_clean_face's_outermost_heavy_atom_ang": 1.8, "binding_energy_eV": {"r²SCAN": 288.64, "HSE06": 288.69, "PBEsol": 288.74}, "shifts": [{"from": "free MgCp2's C bonded to H, 2 C and Mg", "eV": {"r²SCAN": -1.33, "HSE06": -1.32, "PBEsol": -1.34}, "initial-state_part_in_r²SCAN_eV": 0.22, "final-state_part_in_r²SCAN_eV": -1.55}], "in_r²SCAN": {"bader_charge_without_and_with_the_hole_e": [-0.22, -1.27], "species'_gain_of_bader_electrons_with_the_hole": 0.25, "correction_for_the_hole's_images_already_included_eV": 3.5}}, {"line": "C 1s", "atom": "C3", "which_is": "C in MgCp2, bonded to H, 2 C and Mg", "atoms_like_it_with_itself": 2, "bond_lengths_ang": {"H": [1.09], "C": [1.41, 1.44], "Mg": [2.26]}, "height_over_the_clean_face's_outermost_heavy_atom_ang": 2.4, "binding_energy_eV": {"r²SCAN": 288.81, "HSE06": 288.86, "PBEsol": 288.9}, "shifts": [{"from": "free MgCp2's C bonded to H, 2 C and Mg", "eV": {"r²SCAN": -1.16, "HSE06": -1.15, "PBEsol": -1.18}, "initial-state_part_in_r²SCAN_eV": 0.31, "final-state_part_in_r²SCAN_eV": -1.47}], "in_r²SCAN": {"bader_charge_without_and_with_the_hole_e": [-0.36, -1.34], "species'_gain_of_bader_electrons_with_the_hole": 0.22, "range_of_the_like_atoms'_initial-state_shifts_from_this_one_eV": [0.0, 0.24], "correction_for_the_hole's_images_already_included_eV": 3.55}}, {"line": "C 1s", "atom": "C4", "which_is": "C in MgCp2, bonded to H and 2 C", "atoms_like_it_with_itself": 6, "bond_lengths_ang": {"H": [1.08], "C": [1.38, 1.43]}, "height_over_the_clean_face's_outermost_heavy_atom_ang": 3.1, "binding_energy_eV": {"r²SCAN": 288.79, "HSE06": 288.83, "PBEsol": 288.86}, "shifts": [{"from": "free MgCp2's C bonded to H, 2 C and Mg", "eV": {"r²SCAN": -1.18, "HSE06": -1.18, "PBEsol": -1.22}, "initial-state_part_in_r²SCAN_eV": 0.23, "final-state_part_in_r²SCAN_eV": -1.41}], "in_r²SCAN": {"bader_charge_without_and_with_the_hole_e": [-0.09, -1.24], "species'_gain_of_bader_electrons_with_the_hole": 0.23, "range_of_the_like_atoms'_initial-state_shifts_from_this_one_eV": [-0.19, 0.44], "correction_for_the_hole's_images_already_included_eV": 3.62}}, {"line": "Ti 2p3/2", "atom": "Ti5", "which_is": "surface Ti bonded to 5 O, and to C of the species", "atoms_like_it_with_itself": 2, "bond_lengths_ang": {"O": [1.84, 1.9, 1.95, 2.0, 2.08], "species C": [2.49]}, "height_over_the_clean_face's_outermost_heavy_atom_ang": -0.7, "doubt": "Its energy was slow to settle, probably as electrons drifted into a level that the hole pulls down. So every functional's value may include some or all of that transfer, and a measured line may be split, or lie higher. ", "binding_energy_eV": {"r²SCAN": 462.93, "HSE06": 463.12, "PBEsol": 462.64}, "shifts": [{"from": "the substrate's own line", "eV": {"r²SCAN": -0.47, "HSE06": -0.58, "PBEsol": -0.34}, "initial-state_part_in_r²SCAN_eV": -0.19, "final-state_part_in_r²SCAN_eV": -0.28}], "in_r²SCAN": {"bader_charge_without_and_with_the_hole_e": [2.26, 1.99], "range_of_the_like_atoms'_initial-state_shifts_from_this_one_eV": [0.0, 0.07], "correction_for_the_hole's_images_already_included_eV": 3.38}}, {"line": "O 1s", "atom": "O6", "which_is": "surface O bonded to 2 Ti, and to Mg of the species", "atoms_like_it_with_itself": 2, "bond_lengths_ang": {"Ti": [1.87, 1.93], "species Mg": [1.98]}, "height_over_the_clean_face's_outermost_heavy_atom_ang": 0.0, "binding_energy_eV": {"r²SCAN": 535.56, "HSE06": 535.59, "PBEsol": 535.65}, "shifts": [{"from": "the substrate's own line", "eV": {"r²SCAN": -0.02, "HSE06": -0.06, "PBEsol": -0.01}, "initial-state_part_in_r²SCAN_eV": -0.23, "final-state_part_in_r²SCAN_eV": 0.21}], "in_r²SCAN": {"bader_charge_without_and_with_the_hole_e": [-1.21, -0.78], "range_of_the_like_atoms'_initial-state_shifts_from_this_one_eV": [0.0, 0.18], "correction_for_the_hole's_images_already_included_eV": 3.27}}], "agreement_of_the_functionals": {"shifts_whose_sign_they_agree_on": 5, "shifts_whose_sign_they_disagree_on": 0, "other_shifts_within_0.1_eV_of_zero_in_one_or_more": 1, "their_mean_span": "0.09 eV, or 10% of the shifts' mean size"}, "clean_face's_top_atoms'_binding_energies_in_r²SCAN_eV": ["O bonded to 2 Ti, 0.0 Å deep: 535.58", "Ti bonded to 5 O, 0.9 Å deep: 463.26", "O bonded to 3 Ti, 0.6 Å deep: 535.92", "Ti bonded to 6 O, 1.4 Å deep: 463.46", "O bonded to 3 Ti, 1.4 Å deep: 535.66", "O bonded to 3 Ti, 2.4 Å deep: 536.18"], "structure": {"about": "In Å, with z along the outward normal. The atoms with lines are numbered, and the rest of the species and the slab's nearest atoms follow.", "cell_ang": [[11.325, 0.0, 0.0], [0.0, 10.247, 0.0], [0.0, 0.0, 27.0]], "atoms": ["Mg1 0.00 0.00 0.00", "C2 -0.04 3.16 0.70", "C3 -0.01 1.85 1.29", "C4 1.98 -1.02 1.98", "Ti5 0.04 3.42 -1.77", "O6 1.66 -0.08 -1.07", "C 0.49 -2.39 0.91", "C 0.60 -1.38 1.87", "C 2.70 -1.82 1.13", "C 1.80 -2.66 0.40", "H -0.40 -2.97 0.69", "H -0.20 -1.02 2.51", "H 2.38 -0.26 2.64", "H 3.77 -1.79 0.98", "H 2.06 -3.62 -0.03", "C -1.37 3.63 0.80", "C -2.16 2.62 1.36", "C -1.33 1.54 1.70", "H 0.84 3.79 0.64", "H -1.73 4.59 0.47", "H -3.23 2.67 1.53", "H -1.65 0.65 2.21", "H 0.90 1.38 1.66", "O 0.09 5.15 -1.14", "Ti 1.90 1.03 -2.56", "O 0.01 4.33 -3.44", "Ti 1.93 -1.83 -1.82", "O 1.92 2.90 -1.76", "O -1.89 2.90 -1.89", "O -1.66 -0.18 -1.11", "O 0.01 1.46 -2.47", "O 2.01 -0.76 -3.40", "O 1.93 6.60 -2.59", "O 3.78 5.00 -1.13", "O -3.76 4.97 -1.11", "O -0.01 -2.20 -1.96", "O 3.83 -2.26 -1.76", "Ti 0.02 6.18 -2.62", "O 3.78 1.40 -2.47", "Ti -1.85 1.09 -2.61", "Ti 3.81 6.15 -2.57", "O 5.67 -0.16 -1.09", "Ti -1.90 -1.77 -2.06", "Ti -3.77 3.36 -1.98", "Ti 5.70 -1.76 -1.98"]}, "run_times": ["the ground state of a slab in VASP, in PBEsol and then r²SCAN and then HSE06, with its answer to a field (165 atoms): 3,566 s on 16 vCPUs (Intel Xeon).", "a core hole of a slab in VASP, in PBEsol and then r²SCAN and then HSE06, 6 runs (165 atoms): 1,692 to 3,082 s each on 16 vCPUs (AMD EPYC, Intel Xeon)."]}